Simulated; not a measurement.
{"property": "energy of a planar fault", "host": "GaAs", "host_structure": "wurtzite", "fault": "inversion domain boundary of Holt's type on (1 0 -1 0)", "series": ["The inversion domain boundary of Holt's type on (1 0 -1 0) in wurtzite crystals", "Planar faults in wurtzite GaAs"], "definition": "The energy is the excess over the perfect crystal, for each unit of the fault's area. The two elements change places across the boundary, so that as built like atoms bond, as many of each.", "method": "r²SCAN, with plane waves and PAW, in a periodic cell of 72 atoms with no vacuum, and two boundaries in its 62 Å. The learned potential PET-MAD relaxed 4 shaken starts, and 4 in cells doubled in the plane. r²SCAN relaxed the ideal structure, the potential's lowest and a shake of the best, with the atoms and the cell's third vector free. No atom was added or removed. The plane waves faded out smoothly about a cutoff of 390 eV, with Gaussian smearing of 0.01 eV, and energies are taken to zero width. It was relaxed on 7×4×1 k-points, and its energy is on 12×7×1. The DFT code's search for lower electronic states ran on each final structure, and included magnetic ones. HSE06, PBEsol and LDA repeated it as single points on r²SCAN's structures, at 300, 300 and 300 eV. The structures were scaled by 0.998 for PBEsol and 0.989 for LDA, which brings the pure host to that functional's own volume. HSE06 took the coarser mesh, and its energies add r²SCAN's change from that to the finer one. TASK gave band edges alone. There is no spin–orbit coupling, and no vibration or temperature. Neighbours are listed out to 2.99 Å, or to 1.22 times the nearest one's distance if that is more.", "known_errors": "Boundaries of this sort haven't been checked against measurements. Cells half as long again moved 14 faults' energies by 1.2 mJ/m² (0.5%) on average, and at most by 9 (2.5%). A search with about three times the starts changed none of 19 boundaries drawn at random.", "fault_energy_mJ_per_m2": {"r2SCAN": 454, "HSE06": 461, "PBEsol": 392, "LDA": 402}, "agreement": "The methods agree on the sign. They span 69, or 16% of their mean size.", "band_edges": {"about": "These are one-electron levels of the repeated cell, with no exciton. Each shift is from the perfect crystal's edge, aligned by the atoms' potentials midway between faults, and a narrowing over the gap means that the bands overlap. r²SCAN looked for the edges at the crystal's valleys and along lines of the plane's zone, and the other functionals took its best k-points, which are in the cell's first two reciprocal vectors. A share is a level's within 4 Å of a fault's middle, where 22% of the atoms lie. A level that the fault binds weakly or repels depends on the faults' spacing. A shift away from the gap comes from the repetition, and a lone fault has none. Against 12 measured falls of an exciton's energy at stacking faults, HSE06's narrowing had a median error of 23% (0.03 eV). It was within 15% for six of seven faults in 4H-SiC and 78% too large for the (4,1) fault, and 31 to 52% too small in GaN, ZnO and GaAs. Other boundaries' levels weren't checked. Cells half as long again moved five narrowings by 0.02 eV (14%) on average, and more than doubled 3C-SiC's, which is polar.", "HSE06": {"perfect_gap_eV": 1.351, "narrowing_eV": 0.272, "last_filled_level": {"shift_eV": 0.18, "share_near_a_fault": 0.37, "k_in_the_plane": [0.0, 0.0]}, "first_empty_level": {"shift_eV": -0.091, "share_near_a_fault": 0.27, "k_in_the_plane": [0.0, 0.0]}}, "r2SCAN": {"perfect_gap_eV": 0.964, "narrowing_eV": 0.253, "last_filled_level": {"shift_eV": 0.169, "share_near_a_fault": 0.36, "k_in_the_plane": [0.0, 0.0]}, "first_empty_level": {"shift_eV": -0.084, "share_near_a_fault": 0.26, "k_in_the_plane": [0.0, 0.0]}}, "TASK": {"perfect_gap_eV": 1.676, "narrowing_eV": 0.369, "last_filled_level": {"shift_eV": 0.221, "share_near_a_fault": 0.4, "k_in_the_plane": [0.0, 0.0]}, "first_empty_level": {"shift_eV": -0.148, "share_near_a_fault": 0.32, "k_in_the_plane": [0.0, 0.0]}}, "agreement_on_the_narrowing": "The methods agree on the sign. They span 0.116, or 39% of their mean size."}, "at_the_fault_r2SCAN": {"energy_for_each_cell_of_the_plane_meV": 746.3, "area_of_that_cell_ang2": 26.32, "on_the_coarser_mesh_mJ_per_m2": 454, "expansion_along_the_normal_ang": 0.051, "nearest_inequivalent_atoms": [{"element": "Ga", "height_ang": -4.67, "neighbours_ang": "1 As at 2.430, 2 As at 2.447, 1 As at 2.468", "bader_charge_e": 0.78}, {"element": "As", "height_ang": -4.59, "neighbours_ang": "2 Ga at 2.461, 2 Ga at 2.468", "bader_charge_e": -0.78}, {"element": "As", "height_ang": -2.37, "neighbours_ang": "1 Ga at 2.430, 1 Ga at 2.445, 2 Ga at 2.455", "bader_charge_e": -0.78}, {"element": "Ga", "height_ang": -2.29, "neighbours_ang": "1 As at 2.445, 1 As at 2.468, 2 As at 2.473", "bader_charge_e": 0.76}, {"element": "As", "height_ang": -1.17, "neighbours_ang": "1 As at 2.455, 2 Ga at 2.473, 1 Ga at 2.503", "bader_charge_e": -0.53}, {"element": "Ga", "height_ang": -1.13, "neighbours_ang": "1 Ga at 2.411, 2 As at 2.455, 1 As at 2.503", "bader_charge_e": 0.55}]}, "starts_on_the_coarser_mesh_r2SCAN": [{"start": "the ideal structure", "atoms": 72, "energy_mJ_per_m2": 454, "sideways_move_from_the_ideal_ang": 0.19, "ended": "as the one given"}, {"start": "the potential's lowest", "atoms": 72, "energy_mJ_per_m2": 454, "sideways_move_from_the_ideal_ang": 0.19}, {"start": "a shake of the best", "atoms": 72, "energy_mJ_per_m2": 454, "sideways_move_from_the_ideal_ang": 0.19}], "perfect_crystal_r2SCAN": {"space_group": "P6_3mc (186)", "unstrained_cell_to_which_the_indices_refer": {"a_ang": 3.994, "b_ang": 3.994, "c_ang": 6.589, "alpha": 90.0, "beta": 90.0, "gamma": 120.0}, "bulk_modulus_at_fixed_shape_and_sites_GPa": 72, "unstrained_gap_eV": 0.96, "atoms": [{"element": "Ga", "neighbours_ang": "3 As at 2.451, 1 As at 2.463", "bader_charge_e": 0.78}, {"element": "As", "neighbours_ang": "3 Ga at 2.451, 1 Ga at 2.463", "bader_charge_e": -0.78}]}, "structure_r2SCAN": {"space_group": "Pnnm (58)", "cell_ang": [[3.994, 0.0, 0.0], [0.0, 6.589, 0.0], [0.0, 0.0, 62.369]], "atoms_ang": ["Ga 0.000 6.486 1.110", "As 0.000 4.023 1.089", "Ga 1.997 3.191 2.240", "As 1.997 0.728 2.266", "Ga 1.997 6.484 4.576", "As 1.997 4.021 4.543", "Ga 0.000 3.191 5.692", "As 0.000 0.727 5.736", "Ga 0.000 6.478 8.047", "As 0.000 4.017 7.992", "Ga 1.997 3.193 9.142", "As 1.997 0.727 9.216", "Ga 1.997 6.430 11.519", "As 1.997 3.986 11.439", "Ga 0.000 3.279 12.679", "As 0.000 0.777 12.639", "As 0.000 6.623 14.979", "Ga 0.000 4.120 14.938", "As 1.997 3.413 16.178", "Ga 1.997 0.969 16.098", "As 1.997 6.673 18.401", "Ga 1.997 4.206 18.475", "As 0.000 3.383 19.625", "Ga 0.000 0.921 19.570", "As 0.000 6.672 21.882", "Ga 0.000 4.208 21.925", "As 1.997 3.378 23.074", "Ga 1.997 0.915 23.042", "As 1.997 6.671 25.351", "Ga 1.997 4.208 25.377", "As 0.000 3.377 26.528", "Ga 0.000 0.914 26.507", "As 0.000 6.671 28.815", "Ga 0.000 4.208 28.834", "As 1.997 3.377 29.987", "Ga 1.997 0.913 29.968", "As 1.997 6.671 32.274", "Ga 1.997 4.208 32.294", "As 0.000 3.377 33.450", "Ga 0.000 0.914 33.425", "As 0.000 6.673 35.728", "Ga 0.000 4.210 35.760", "As 1.997 3.377 36.920", "Ga 1.997 0.914 36.877", "As 1.997 6.677 39.177", "Ga 1.997 4.216 39.232", "As 0.000 3.378 40.400", "Ga 0.000 0.911 40.327", "As 0.000 6.707 42.624", "Ga 0.000 4.264 42.704", "As 1.997 3.328 43.823", "Ga 1.997 0.826 43.863", "Ga 1.997 6.574 46.123", "As 1.997 4.071 46.163", "Ga 0.000 3.136 47.282", "As 0.000 0.692 47.363", "Ga 0.000 6.488 49.660", "As 0.000 4.021 49.586", "Ga 1.997 3.184 50.755", "As 1.997 0.722 50.810", "Ga 1.997 6.485 53.109", "As 1.997 4.022 53.066", "Ga 0.000 3.190 54.226", "As 0.000 0.727 54.258", "Ga 0.000 6.486 56.562", "As 0.000 4.023 56.536", "Ga 1.997 3.191 57.692", "As 1.997 0.728 57.713", "Ga 1.997 6.486 60.018", "As 1.997 4.023 59.999", "Ga 0.000 3.191 61.153", "As 0.000 0.728 61.172"]}, "run_times": ["r²SCAN relaxation of the perfect crystal, in the DFT code (4 atoms): 16 s on 8 vCPUs (AMD EPYC).", "a search of a boundary's structures on the learned potential PET-MAD (72 atoms): 48 s on 16 vCPUs (Intel Xeon).", "r²SCAN relaxation of a fault, with single points of it and of the perfect crystal, in the DFT code (72 atoms): 2,311 s on 16 vCPUs (Intel Xeon).", "HSE06 single points on r²SCAN's structures, in the DFT code (72 atoms): 1,075 s on 32 vCPUs (AMD EPYC).", "PBEsol search for the perfect crystal's volume, in the DFT code (4 atoms): 12 s on 8 vCPUs (Intel Xeon).", "PBEsol single points on r²SCAN's structures, in the DFT code, 2 runs (72 atoms): 80 to 180 s each on 16 vCPUs (AMD EPYC, AMD EPYC 9755).", "LDA search for the perfect crystal's volume, in the DFT code (4 atoms): 10 s on 8 vCPUs (Intel Xeon).", "LDA single points on r²SCAN's structures, in the DFT code, 2 runs (72 atoms): 175 to 216 s each on 16 vCPUs (AMD EPYC 9755, Intel Xeon).", "TASK single points on r²SCAN's structures, in the DFT code, 2 runs (72 atoms): 667 to 840 s each on 16 vCPUs (AMD EPYC 9755)."]}